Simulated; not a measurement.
{"formula": "Sc6Pd5Si", "space_group": "Cmmm", "property": "electric field gradients and quadrupole couplings", "method": {"name": "r²SCAN", "program": "dft", "known_error": "In our tests on 74 crystals, 83 quadrupole couplings of various elements lay typically 10% from the measured ones, and within 25% four times in five, though small ones can be far off."}, "caution": "Some of these results are doubtful; see the notes after them.", "structure": {"cell": {"a": 4.66, "b": 13.988, "c": 6.588}, "sites": [["Sc", "4k", 0, 0, 0.2487], ["Sc", "8n", 0, 0.3333, 0.2496], ["Pd", "2b", 0.5, 0, 0], ["Pd", "4i", 0, 0.1672, 0], ["Pd", "4j", 0, 0.166, 0.5], ["Si", "2c", 0.5, 0, 0.5]], "relaxed_in": "r²SCAN", "starting_structure": "a calculated one from the Alexandria database"}, "values": {"sites": null}, "ground_state": {"method": "r²SCAN", "program": "dft", "energy_above_hull_meV_per_atom": 38, "magnetic_order": "none"}, "notes_on_the_results": {"notes": ["The gradients are for atoms at rest. Vzz is the tensor's principal value of largest size, in 10²¹ V/m², and η its asymmetry. C_Q is the size of eQVzz/h, for ⁴⁵Sc, which has spin 7/2 and Q = −220 mb (Stone, IAEA, INDC(NDS)-0833, 2021). A site's number counts its element's sites in the structure's order. None is given as a value, since a gradient at Sc didn't settle.", "At Sc1, Vzz = +0.38 along a and η = 0.31, so ⁴⁵Sc has C_Q = 1.99 MHz and its highest NQR line at 0.423 MHz.", "The gradient at Sc2 didn't settle, since its Vzz of about +0.16 changes by 0.04 on a coarser mesh of k-points.", "Vzz at other sites: Pd1 −1.31 (with η = 0.89, so of unsure sign), Pd2 +1.25, Pd3 +0.85, Si +0.45. Vzz at Pd3 is unsure, since it changes much with the k-points.", "At another element's site that isn't called unsure, a coarser mesh of k-points may change the gradient by up to a quarter, or by 0.04 × 10²¹ V/m² where it is small."]}, "run_times": {"this_property": ["r²SCAN single point with electric field gradients, 2 runs (12 atoms): 9 s (432 k-points) and 17 s (900 k-points) on 16 vCPUs (AMD EPYC)."]}}